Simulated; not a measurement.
{"formula": "SrBi2O6", "space_group": "P-31m", "property": "barrier to an atom's migration", "of": {"atom": "O", "mechanism": "interstitial", "path": "the easiest"}, "method": {"name": "r²SCAN in a supercell, on paths from nudged elastic bands in the learned potential PET-MAD", "program": "The DFT code, with UPET 0.3.1 and ASE 3.30 for the paths", "known_error": "For insulators' own interstitials we have compared only four barriers with measurements, and plain r²SCAN was 0.2 to 0.4 eV too low for F in three fluorites, and 0.06 for Ag in AgBr; the highest of those barriers is about 1.0 eV."}, "notes": ["The barrier is the least energy, above the lowest form of one isolated interstitial, at which the hops that were found join into an endless path. The energy to make the interstitial, its binding to other defects, and zero-point motion are left out.", "The supercell has 54 atoms and repeats every 9.6 Å, with the crystal's lattice held. The supercell is neutral, but its interstitial may pass charge to the crystal's bands, and a real one may be charged.", "The potential's own figures, the hops' lengths, the neighbours at the saddle and the size corrections come from structures that the learned potential PET-MAD relaxed and DFT didn't. The potential was trained on r²SCAN.", "Each energy has its own size correction, for the strain between the defect and its periodic copies, which the potential finds in a cell of 324 atoms.", "For such a defect a potential can be much farther from DFT than for a simple ion in a salt.", "The search follows a limited number of forms and hops, and can miss a lower path.", "Fixed settings of the search for hops, unless a run says otherwise: BFGS relaxes the defect's forms to 0.015 eV/Å or for 150 steps, whichever comes first. Each hop is first relaxed halfway along, in up to 5 of the roomiest ways past the atoms in between. Only hops that may bear on a barrier, and a few more, get a band, by one of those ways. Another way gets one only if its middle lies below that band's top, so a lower way can be missed. A band starts with 5 to 9 images between its ends, and has springs of 1 eV/Å² and the improved tangent. FIRE moves it to 0.3 eV/Å or for 25 steps, and then, with its top image climbing and looser limits for the others, to 0.04 eV/Å or for 80 steps. A band that passes a resting place is split there. A top image that hasn't settled is then moved on its own, by BFGS. A hop is given up if its ends relax to other places, if over 0.12 eV/Å is left on its top image, or if an atom jumps over 2.2 Å between images. In a larger cell BFGS relaxes each form and saddle to 0.01 eV/Å or for 110 steps, with a saddle kept from moving along its unstable mode, or along its band if none is found. It counts as lost there if its fastest atom's distance to one of its 4 nearest neighbours changes by over 0.3 Å. Any band still running 120 minutes into the search is stopped, and so is any relaxation at 180 minutes.", "Fixed settings of the denser bands in PET-MAD: up to 12 hops that still have no saddle, and may decide the easiest path or the barrier that was asked for, get such bands from two starts, and keep the lower. Those have 7 to 35 images between their ends, whatever number the run has set, and springs of 5 eV/Å². FIRE moves them whole for up to 250 steps, and only then do their top images climb, by BFGS. They are given up 220 minutes into the search, and in this potential the search's other two limits on time are 180 minutes longer than usual.", "Fixed settings of DFT's correction of a hop: it takes up to 10 quasi-Newton steps, which start from the potential's force constants and move no atom over 0.2 Å. They end once the next is predicted to change the energy by under 0.02 eV, or 0.06 after the last that is allowed, and that change is added. A saddle whose first forces reach 0.15 eV/Å (rms) is also tested by a step off it, if any step is left.", "The values leave out spin–orbit coupling.", "The remaining notes are on the crystal's structure and ground state.", "The gap in r²SCAN is typically 20 to 30% too narrow, by our tests."], "caution": "The crystal's structure or ground state is in some doubt; see the notes after the results.", "structure": {"cell": {"a": 5.571, "c": 5.369}, "sites": [["Sr", "1a", 0, 0, 0], ["Bi", "2d", "1/3", "2/3", 0.5], ["O", "6k", 0.3706, 0, 0.2831]], "relaxed_in": "r²SCAN", "starting_structure": "a measured one from the Crystallography Open Database"}, "values": {"barrier_eV": 1.41, "path_crosses_the_crystal": "in all three directions", "hops_calculated_in_DFT": [{"between": "form D and form D", "length_Å": 1.18, "saddle_above_the_lowest_form_eV": 1.41}, {"between": "form D and form D", "length_Å": 1.17, "direction": "along ⟨1 −1 0⟩", "saddle_above_the_lowest_form_eV": 1.52}, {"between": "form B and form C", "atoms_move_by_Å": [2.06, 0.87], "saddle_above_the_lowest_form_eV": 1.53}, {"between": "form B and form B", "atoms_move_by_Å": [2.12, 0.87, 0.87], "saddle_above_the_lowest_form_eV": 1.57}], "energy_above_the_lowest_form_eV": {"form A": 0.0, "form B": 0.04}, "neighbours_of_the_moving_atom": {"at_the_limiting_saddle": "1 Bi at 2.05 Å and 2 O at 1.91 Å", "nearest_other_atom_there": "O at 2.76 Å", "nearest_Bi_there_had_they_not_moved": "1.97 Å"}, "size_correction_in_the_barrier_eV": 0.01, "by_the_learned_potential_alone": {"barrier_eV": 1.38, "energies_along_the_limiting_hop_without_size_correction_eV": [0.58, 0.59, 0.61, 0.58, 0.41, 0.22, 0.11, 0.14, 0.28, 0.55, 1.07, 1.37, 0.99, 0.44, 0.2, 0.09, 0.16, 0.37, 0.59, 0.62, 0.59], "limiting_hop_bows_by_Å": 0.8}}, "ground_state": {"method": "r²SCAN", "program": "dft", "energy_above_hull_meV_per_atom": 21, "magnetic_order": "none"}, "notes_on_the_results": {"notes": ["As the potential relaxes it, without DFT, the interstitial can rest in several forms. Form A is at (0.10, 0.49, 0.18), with 1 Bi at 2.15 Å and 1 O at 1.42 Å. Form B, which is 0.05 eV higher, is a pair of O atoms 1.42 Å apart, in place of one on a site of O. Form C, which is 0.24 eV higher, is at (0.00, 0.46, 0.07), with 1 O at 1.41 Å. Form D, which is 0.61 eV higher, is at (0.00, 0.12, 0.41), with 1 O at 1.41 Å.", "The path passes a resting place that DFT didn't calculate, and that the potential, on a structure that it alone relaxed, puts within 0.09 eV of the lowest form. If DFT had it lower than that form, the barrier would be higher by the difference. For the lowest interstitial, the limiting saddle and 2 of the other saddles, DFT's energy is that of a structure which the potential relaxed and DFT didn't, since DFT's forces on it were already small. The path also needs 2 other kinds of hop, with lower saddles, which this calculation left to the potential.", "In the potential, and before any correction for the cell's size, the limiting hop has a resting place on the way, 1.28 eV below the saddle.", "The interstitial and the saddle were both started with a spin, and ended with none.", "On the potential's interstitial and saddle, r²SCAN found forces of 0.06 eV/Å (rms), for which the change from relaxing, under 0.02 eV, was only estimated.", "Of 13 candidate hops, the potential has a finished band for 10. The search dropped 2 of the 13 beforehand, for lying over about 5 eV halfway or for sliding to another resting place. With no correction for the cell's size, it has the limiting hop's top at 1.37 eV. The lowest hops that this calculation left to the potential are one from form B to form C, in which the interstitial only turns in place, 2 atoms moving by 0.99 and 0.84 Å, with its top at 0.43 eV; one from form C to form D, in which 2 atoms move together, by 1.55 and 1.23 Å, at 0.62 eV; one from form A to form D, in which 2 atoms move together, by 1.55 and 0.82 Å, at 0.62 eV. Those with no finished band include one from form A to form B, of 0.84 Å, whose roughly relaxed middle lies at 0.01 eV (though its saddle is probably over 0.06).", "In the supercell the potential has 1.37 eV for the saddle that limits its own easiest path, and on the same structures, with no atom moved, a second potential, PET-OMat, has 1.18 eV.", "The remaining notes are on the crystal's structure and ground state.", "Learned potentials relaxed some other structures of this formula and put them higher, and DFT didn't calculate them, so one may still be lower."]}, "run_times": {"this_property": ["The learned potential PET-MAD, relaxations and nudged elastic bands for an interstitial's hops, then single points of the smaller cell in PET-OMat (55 atoms, at least 10 paths, minima and saddles relaxed again with 325 atoms): 85 min on 16 vCPUs (AMD EPYC).", "The learned potential PET-MAD, finite-difference Hessian to precondition DFT's steps, 6 runs (55 atoms): 38 to 45 s each on 4 vCPUs (AMD EPYC), summing to 4.2 min.", "r²SCAN single point, 8 runs (55 atoms, 1 k-point, spin-polarised): 28 to 30 s each on 4 vCPUs (AMD EPYC), summing to 4.0 min.", "Together these used 23 vCPU-hours."]}}